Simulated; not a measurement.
{"formula": "CsAuI3", "space_group": "I4/mmm", "property": "the gap and the moments in a hybrid functional", "method": {"name": "a hybrid functional, starting from the crystal as relaxed in r²SCAN+rVV10", "program": "dft", "settings": {"hybrid": "r2SCAN0"}, "run_in": "r²SCAN0", "as_run": ["The DFT code calculated the crystal as relaxed in r²SCAN+rVV10, with no atom moved, in r²SCAN0, which has 25% exact exchange at every range, with the rest of exchange and correlation from r²SCAN."], "in_general": "Bands and any moments are made self-consistent in the hybrid from the ground state's magnetic order, with atoms held and without spin–orbit coupling. The less a crystal screens, the more exact exchange it needs. In our tests against 125 nonmagnetic solids' measured gaps, HSE06 was mostly nearer where PBE0 gave under 5 eV, which averaged 0.5 too wide. PBE0 was nearer above. Beyond 6.5 eV both fell short. The DFT code gives the levels and the moments, and our own scripts find the band edges among them.", "caveats": ["Spin–orbit coupling, which is left out, may narrow this gap. In our tests on 207 iodides, pooled over methods from PBE and r²SCAN to hybrids and G₀W₀, it took 0.2 eV off the gap in the median, and up to 0.5."]}, "notes": ["The DFT code calculated the crystal as relaxed in r²SCAN+rVV10, with no atom moved, in r²SCAN0, which has 25% exact exchange at every range, with the rest of exchange and correlation from r²SCAN."], "structure": {"cell": {"a": 8.216, "c": 11.992}, "sites": [["Cs", "4d", 0, 0.5, 0.25], ["Au", "2a", 0, 0, 0], ["Au", "2b", 0, 0, 0.5], ["I", "4e", 0, 0, 0.2183], ["I", "8h", 0.2689, 0.2689, 0]], "relaxed_in": "r²SCAN+rVV10", "starting_structure": "a measured one from the Crystallography Open Database"}, "values": {"band_gap_by_r²SCAN0_in_eV": 1.34}, "notes_on_the_results": {"notes": ["Band gap (r²SCAN0): 1.34 eV, indirect, from a point near k = (0.41, 0, 0.03) to a point near k = (0.49, 0, 0.01). At their nearest, the two edges' k-points lie 0.06 Å⁻¹ apart. The least direct gap is 1.38 eV, at a point near k = (0.45, 0, 0). Spin–orbit coupling, which is left out, may narrow this gap. In our tests on 207 iodides, pooled over methods from PBE and r²SCAN to hybrids and G₀W₀, it took 0.2 eV off the gap in the median, and up to 0.5. r²SCAN+rVV10's own gap is 0.54 eV, and its least direct gap is 0.56 eV. Here k is in the reciprocal axes of the conventional cell."]}, "run_times": {"this_calculation": ["r²SCAN0 single point (10 atoms, 75 k-points): 34 s on 16 vCPUs (AMD EPYC).", "r²SCAN0 single point with band energies (10 atoms, 75 k-points, bands at 6 k-points): 1.8 min on 16 vCPUs (AMD EPYC).", "Together these used 38 vCPU-minutes."]}}